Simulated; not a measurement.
{"formula": "MgHg2S3", "space_group": "Imm2", "property": "point defect", "of": {"defect": "Hg on Mg's site"}, "method": {"name": "HSE06 supercell at one k-point, with the atoms held where r²SCAN+rVV10 left them after a search in PBEsol, and corrected for its size", "program": "VASP 6.6.1, with our DFT code for the band gap and the permittivities, and pydefect 0.10.1 for the correction"}, "notes": ["Charges from +2 to −2 were calculated, in a supercell of 48 atoms whose images lie 10.1 Å apart. There, at one mean-value k-point, away from Γ, VASP relaxed 16 defect structures with PBEsol, and then, with r²SCAN+rVV10, the best at each charge that the defect held. A relaxation stops, often at its first step in the second functional, once it is predicted to gain under 4 meV more in the first or 8 meV in the second, and that gain is counted. One that runs out of steps may have up to 50 meV left. The size correction (after Kumagai and Oba) uses a static permittivity of 13.0 to 15.6 by axis.", "An electron that might trap itself beside it wasn't sought. This Hg has no valence electron left to give once the defect's charge is 0, so at +2 the further holes are on the host's atoms. Only the nearest neighbours are listed, so longer bonds may be left out.", "The remaining notes are on the crystal's structure and ground state.", "Without spin–orbit coupling, a narrow gap in r²SCAN+rVV10 of a compound of Sb, Te, Hg or Tl can be too wide as well as too narrow."], "caution": "Some of these results are doubtful; see the notes after them.", "values": {"host_band_gap_eV": 1.54, "stable_charges": [2, 0], "further_charges_may_be_stable": true, "transition_levels": [{"charges": "+2/0", "above_valence_band_eV": 0.16, "below_conduction_band_eV": 1.37}]}, "structure": {"cell": {"a": 4.125, "b": 12.313, "c": 5.781}, "sites": [["Mg", "2a", 0, 0, 0], ["Hg", "4d", 0, 0.3348, 0.0057], ["S", "2b", 0, 0.5, 0.2739], ["S", "4d", 0, 0.161, 0.2455]], "relaxed_in": "r²SCAN+rVV10", "starting_structure": "a calculated one from the Alexandria database"}, "ground_state": {"method": "r²SCAN+rVV10", "program": "our DFT code", "energy_above_hull_meV_per_atom": 54, "magnetic_order": "none"}, "notes_on_the_results": {"notes": ["VASP then ran HSE06 on two of the defect's structures and on the perfect cell, with the atoms held. Those are the states that were stable in r²SCAN or might become so, and the hybrid hasn't tested any other charge. The valence-band top is the perfect cell's highest level, moved by r²SCAN's step from its k-point to the true top, and the gap of 1.5 eV is HSE06's by our DFT code. These values leave out spin–orbit coupling, which narrows the ground state's gap by 0.02 eV.", "As the Fermi level rises through the gap, the defect's charge goes from +2 to 0. (+2/0) lies 0.16 eV above the valence-band top and 1.37 eV below the conduction-band bottom. It takes more than one electron at once, and there the charge +1 lies at most 0.16 eV higher (which is what a free hole adds to the charge of 0), so the size of any negative U isn't known. No negative state was found to be stable in the gap.", "Counting from the valence-band top, the study from r²SCAN+rVV10's energies, in the same gap, has (+2/0) at 0.09 eV.", "At a charge of 0, it has 4 S at 2.56 Å, where Mg had 4 S at 2.44 Å. At a charge of +2, it has 3 S at 2.38 to 2.84 Å, where Mg had 4 S at 2.44 Å (of which 1 S is now 3.05 Å away), and lies 1.1 Å off the site, and 2 S atoms have moved 0.8 to 1.1 Å off their sites, and two S have formed a bond of 2.10 Å.", "That near the valence-band top, and at so high a charge, (+2/0) may not lie in the gap at all, given the error of the correction for the cell's size.", "Another form of this crystal is 1 meV per atom lower, so this one may be unstable to a distortion that this supercell can't hold."], "on_the_method": {"known_error": "This sort of defect wasn't checked systematically, but donors' levels deeper than 0.1 eV were 0.3 eV from measured ones on average, and anion vacancies' 0.5 eV."}}, "run_times": {"this_property": ["Our DFT code, r²SCAN single point, 2 runs (6 atoms): 4 s (64 k-points) and 12 s (243 k-points) on 4 vCPUs (Intel Xeon 6975P-C).", "Our DFT code, r²SCAN single point with band energies (6 atoms, 144 k-points, bands at 162 k-points): 7 s on 16 vCPUs (AMD EPYC).", "Our DFT code, r²SCAN single point with band energies (6 atoms, 144 k-points, bands at 4 k-points): 7 s on 4 vCPUs (Intel Xeon Platinum 8488C).", "Our DFT code, HSE06 single point (6 atoms, 135 k-points): 48 s on 16 vCPUs (AMD EPYC).", "Our DFT code, r²SCAN single point with band energies (6 atoms, 135 k-points, bands at 4 k-points): 10 s on 4 vCPUs (AMD EPYC).", "Our DFT code, r²SCAN DFPT Γ-point phonons, permittivity and Born charges with their ground state (6 atoms, 144 k-points, 972-point k-mesh for the density and further k-points of its own for the field's response): 58 s on 16 vCPUs (AMD EPYC).", "pydefect, finite-size charge corrections, 15 runs: 2 to 3 s each on 4 vCPUs (AMD EPYC), summing to 41 s.", "Its runs, timed or not, include those on the perfect crystal, and the semilocal search for the defect's structures."]}}